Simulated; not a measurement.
{"formula": "BaTaN2", "space_group": "Cmce", "property": "electric field gradients and quadrupole couplings", "method": {"name": "r²SCAN", "program": "dft", "known_error": "In our tests on 74 crystals, 83 quadrupole couplings of various elements lay typically 10% from the measured ones, and within 25% four times in five, though small ones can be far off."}, "notes": ["The gradients are for atoms at rest. Vzz is the tensor's principal value of largest size. A coupling is the size of eQVzz/h, for the isotope's tabulated quadrupole moment Q (Stone, IAEA, INDC(NDS)-0833, 2021). A site's number counts its element's sites in the structure's order.", "Spin–orbit coupling is left out, which can move the gradients at and beside Ta. In our tests it moved some heavy elements' by next to nothing, and Bi's in Bi₂Se₃ by over half."], "caution": "Some of these results are doubtful; see the notes after them.", "structure": {"cell": {"a": 5.975, "b": 12.8, "c": 7.865}, "sites": [["Ba", "8f", 0, 0.1689, 0.0823], ["Ta", "8f", 0, 0.0636, 0.6512], ["N", "8e", 0.25, 0.3598, 0.25], ["N", "8f", 0, 0.0952, 0.405]], "relaxed_in": "r²SCAN", "starting_structure": "a calculated one from the Open Quantum Materials Database"}, "values": {"sites": {"Ba": {"Vzz_1e21_V_per_m2": -12.0, "asymmetry": 0.29, "isotope": "137Ba", "quadrupole_coupling_size_MHz": 68.7, "highest_NQR_line_MHz": 34.9}, "Ta": {"Vzz_1e21_V_per_m2": -34.5, "asymmetry": 0.03, "isotope": "181Ta", "quadrupole_coupling_size_MHz": 2644, "highest_NQR_line_MHz": 567}, "N1": {"Vzz_1e21_V_per_m2": -3.16, "asymmetry": 0.05, "Vzz_axis": "at 32° to its shortest bond (to Ta)", "isotope": "14N", "quadrupole_coupling_size_MHz": 1.56, "highest_NQR_line_MHz": 1.19}, "N2": {"Vzz_1e21_V_per_m2": -2.16, "asymmetry": 0.81, "Vzz_axis": "at 38° to its shortest bond (to Ta)", "isotope": "14N", "quadrupole_coupling_size_MHz": 1.07, "highest_NQR_line_MHz": 1.02}}}, "ground_state": {"method": "r²SCAN", "program": "dft", "energy_above_hull_meV_per_atom": 82, "magnetic_order": "none"}, "notes_on_the_results": {"notes": ["By Löwdin's projections, N1's p orbital along the axis of Vzz holds 1.43 electrons, and the two across it 1.38 each on average; N2's p orbital along the axis of Vzz holds 1.41 electrons, and the two across it 1.36 each on average. These counts move charge from anions to cations, so they compare only between sites with like neighbours, and to about 0.03 electron. In our tests an imbalance of under 0.2 electron followed the gradient poorly.", "Where the asymmetry is near 1, Vzz's sign and axis say little.", "The remaining notes are on the crystal's structure and ground state.", "In r²SCAN, a gap as narrow as this crystal's is often half the real one, or less."]}, "run_times": {"this_property": ["r²SCAN single point with electric field gradients (16 atoms, 160 k-points): 29 s on 4 vCPUs (Intel Xeon).", "r²SCAN single point (16 atoms, 160 k-points): 24 s on 4 vCPUs (AMD EPYC).", "Together these used 3.5 vCPU-minutes."]}}